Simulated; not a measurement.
{"material": "amorphous SiO₂/largely crystalline HfO₂ with an oxide layer of Ac, at 3.6×10¹⁴ cations/cm²", "family": "thinner and thicker dipole layers between amorphous silica and largely crystalline hafnia", "design": {"dopant": "Ac", "codopant": null, "share": 50, "cations": 4}, "added_cations_1e14_per_cm2": {"Ac": 3.63}, "method": "Learned potentials made this structure. NEP89 quenched the two films, and PET-MAD relaxed them, and then, with every mass set to 25 u, melted the middle of the stack at 5000 K, held it at 3200 K for 4.5 ps, cooled it to 1400 K in 9 ps and then to 100 K, and relaxed it. r²SCAN at 500 eV (PAW, Γ point, dipole correction) then relaxed it for up to 12 steps, towards 0.12 eV/Å. Atoms tagged 0 stayed where the potentials put them, and those tagged 2 moved as one body. The undoped stacks' and crystalline oxides' values were calculated beforehand in the DFT code, with the same PAW files. A threshold shift is the vacuum step of a blank, which is the same stack with a layer of HfO₂, less this stack's. The blank's layer has as many cations as this one. What HSE06 adds to the blank is taken from a blank with eight. No cell was tested for whether bonds still join the silica to the hafnia.", "check_against_measurements": "At this dose the method failed its check. With La, Al and Y, mean shifts from the blank were 0.165 V off, where predicting no shift gives 0.166, though the three came out in the measured order. From the stack with no layer, which wasn't the check's zero, they were 0.05 V off. The measured values were interpolated or scaled from other doses, and the other elements and quantities are unchecked at this one. No measured shift was compared for Ac.", "limits": "There is no silicon channel, gate metal or fixed charge, and the layer was put at the interface by hand. The potentials have no explicit long-range electrostatics. PET-MAD's energies favour large dipoles more than r²SCAN's do, so it probably exaggerates differences between layers. The slab's free faces can set its gap. The melt's height is fixed by an assumed volume for each oxide, which the added thickness mostly repeats.", "note": "This is one small glass. Its step scatters from glass to glass by 0.6 to 1.2 V, depending on the layer, so only the mean of many is a prediction. A state's shares are as the DFT code divides it among the atoms, and another division would give other shares.", "zero_of_the_shifts": "The blank only adds HfO₂ to HfO₂, which should shift nothing, yet its vacuum step lies 0.21 ± 0.05 V from that of the stack with no layer, for an unknown cause. So the zero of these shifts is unsure by about that much, and those from the blank were mostly more negative than the measured ones.", "threshold_shift_of_all_cells_V": {"mean": -0.321, "standard_error": 0.074, "cells": 128, "mean_from_the_stack_with_no_layer": -0.108}, "r2SCAN": {"vacuum_step_hafnia_less_silica_eV": -0.242, "slab_gap_eV": 4.315, "highest_filled_state_shares": {"Si": 0.0, "O": 0.95, "Hf": 0.05, "Ac": 0.0}, "lowest_empty_state_shares": {"Si": 0.11, "O": 0.65, "Hf": 0.17, "Ac": 0.07}, "threshold_shift_V": -1.115, "largest_force_left_eV_per_angstrom": 0.088, "dopants": {"Ac": {"effective_coordination_number": 5.64, "oxygen_bond_angstrom": 2.537, "share_of_its_oxygens_on_Si": 0.44, "share_of_its_oxygens_on_Hf": 0.89}}, "Si_O_Si_bridges": 43, "oxygens_on_one_Si": 10, "O_O_bonds": 0}, "structure_from_the_learned_potentials": {"cell_angstrom": [10.5, 10.5, 28.0], "elements": "Si Si O O O O Si Si O Si Si Si O O Si O O O O O Si Si Si O Si Si O O Si Si O Si O O O O O Si Si O O O O O O O O O O O Si O Si O O O Si O O O Si O O O O O O O O Si Si O O O O O O O O Hf Hf O Hf Hf O O Hf O O Hf Hf O O O Hf O O O O O O O Hf O O Hf Hf Hf Hf O O Hf Hf O O O Hf Hf O O O O O O Hf O O Hf Hf O O O O Hf O O Hf O O O Hf O Hf O Ac O Ac O O O Ac Ac O O", "tags": "0101000101110111110101010110000011101111000110111011010110100001100110101222221122222221122112121212111111122221122122211121221212122111112211111111111111", "positions_angstrom": [[0.085, 1.847, 6.254], [1.067, 8.179, 9.279], [5.733, 1.923, 8.916], [1.304, 4.362, 10.757], [9.48, 2.924, 5.623], [9.494, 8.159, 6.194], [8.336, 3.964, 6.249], [0.923, 10.242, 11.602], [6.788, 7.422, 5.964], [2.882, 4.098, 11.089], [6.244, 1.9, 10.537], [3.834, 0.701, 11.945], [6.843, 3.628, 5.675], [3.291, 7.949, 12.221], [4.513, 8.378, 11.226], [8.298, 6.002, 19.109], [5.824, 7.984, 12.087], [2.207, 0.807, 11.733], [8.656, 5.58, 6.145], [5.542, 7.874, 17.225], [0.212, 9.227, 6.545], [10.422, 3.863, 11.447], [4.4, 2.756, 8.521], [0.363, 3.127, 12.816], [8.275, 7.118, 6.626], [8.764, 7.718, 9.647], [1.409, 9.104, 10.556], [4.267, 8.167, 5.182], [3.259, 9.254, 5.933], [3.869, 7.798, 8.301], [1.657, 8.867, 5.821], [5.261, 3.991, 5.936], [4.787, 2.051, 15.367], [8.086, 7.123, 10.991], [10.052, 0.487, 11.07], [4.216, 2.88, 5.311], [4.368, 9.959, 11.076], [5.228, 0.61, 14.699], [7.127, 7.07, 12.274], [3.598, 3.399, 9.801], [1.594, 2.156, 5.705], [10.28, 0.24, 6.058], [2.362, 7.375, 8.729], [4.68, 7.841, 9.712], [0.645, 9.655, 13.072], [8.092, 7.309, 8.246], [8.496, 1.354, 9.021], [4.9, 1.842, 11.486], [6.67, 5.503, 12.434], [3.715, 9.208, 7.503], [7.618, 4.144, 12.272], [8.581, 9.305, 9.769], [5.203, 6.975, 5.862], [9.112, 4.73, 11.992], [8.313, 3.641, 7.83], [4.042, 0.482, 13.54], [8.639, 0.327, 10.245], [0.012, 2.103, 7.855], [10.314, 7.215, 9.666], [4.516, 6.73, 7.301], [3.172, 1.799, 5.982], [5.078, 5.465, 5.236], [3.427, 1.845, 7.593], [1.093, 6.371, 12.674], [9.721, 3.227, 10.16], [3.462, 0.288, 5.425], [4.916, 3.97, 7.548], [7.224, 0.675, 11.01], [7.391, 3.423, 13.705], [9.313, 2.744, 8.724], [2.697, 6.484, 12.528], [0.502, 9.185, 8.163], [7.781, 7.62, 13.679], [4.36, 4.258, 21.005], [1.883, 2.503, 22.762], [4.692, 6.008, 22.816], [9.942, 2.501, 22.817], [1.883, 6.005, 22.763], [2.806, 0.545, 16.962], [9.487, 9.988, 17.414], [3.249, 9.505, 21.29], [7.132, 9.506, 22.761], [5.837, 7.754, 22.391], [0.586, 4.25, 22.392], [4.36, 0.756, 21.006], [1.832, 7.756, 20.804], [0.585, 7.752, 22.391], [6.786, 0.758, 14.369], [5.25, 0.782, 17.479], [0.588, 0.751, 22.392], [8.5, 9.504, 21.289], [1.852, 3.232, 15.547], [3.155, 6.157, 19.084], [9.612, 0.752, 21.004], [1.396, 4.377, 14.042], [7.082, 7.751, 20.804], [5.833, 9.473, 18.997], [1.883, 9.503, 22.762], [2.819, 2.344, 18.955], [7.134, 6.007, 22.764], [5.879, 5.879, 18.567], [9.734, 2.071, 15.179], [7.156, 4.248, 18.688], [4.163, 4.349, 16.663], [8.222, 2.513, 19.203], [1.669, 7.583, 18.656], [4.087, 2.437, 17.398], [3.248, 6.007, 21.29], [5.835, 0.754, 22.392], [4.691, 9.504, 22.816], [7.13, 2.503, 22.761], [4.314, 9.506, 17.584], [6.492, 8.06, 15.384], [9.943, 6.002, 22.814], [1.832, 4.254, 20.806], [5.086, 9.619, 15.424], [8.499, 2.501, 21.29], [8.499, 6.002, 21.289], [4.689, 2.508, 22.818], [8.32, 9.522, 19.088], [5.677, 2.83, 18.62], [3.035, 3.471, 12.586], [9.61, 4.25, 21.006], [7.901, 3.784, 16.776], [3.249, 2.506, 21.289], [7.082, 0.754, 20.805], [0.132, 1.221, 17.64], [5.834, 4.256, 22.393], [7.893, 2.208, 15.42], [7.08, 4.256, 20.806], [8.015, 8.207, 16.714], [1.832, 0.756, 20.805], [9.61, 7.753, 21.002], [7.078, 7.76, 18.679], [7.913, 0.794, 17.008], [0.522, 6.264, 17.878], [6.818, 0.878, 18.746], [0.048, 5.312, 15.126], [4.361, 7.756, 21.003], [9.942, 9.502, 22.816], [1.69, 0.606, 18.714], [0.53, 9.32, 18.576], [4.279, 6.185, 17.433], [3.04, 9.526, 19.163], [1.263, 0.873, 14.905], [6.978, 3.294, 11.029], [10.233, 7.607, 14.329], [3.051, 5.794, 13.986], [3.442, 5.626, 11.331], [10.448, 9.47, 15.754], [4.953, 4.292, 14.232], [10.473, 4.117, 17.287], [2.986, 7.835, 17.082], [5.624, 6.358, 15.252]]}, "structure_after_r2SCAN": {"cell_angstrom": [10.5, 10.5, 28.0], "elements": "Si Si O O O O Si Si O Si Si Si O O Si O O O O O Si Si Si O Si Si O O Si Si O Si O O O O O Si Si O O O O O O O O O O O Si O Si O O O Si O O O Si O O O O O O O O Si Si O O O O O O O O Hf Hf O Hf Hf O O Hf O O Hf Hf O O O Hf O O O O O O O Hf O O Hf Hf Hf Hf O O Hf Hf O O O Hf Hf O O O O O O Hf O O Hf Hf O O O O Hf O O Hf O O O Hf O Hf O Ac O Ac O O O Ac Ac O O", "tags": "0101000101110111110101010110000011101111000110111011010110100001100110101222221122222221122112121212111111122221122122211121221212122111112211111111111111", "positions_angstrom": [[0.085, 1.847, 6.254], [1.082, 8.189, 9.279], [5.733, 1.923, 8.916], [1.332, 4.421, 10.655], [9.48, 2.924, 5.623], [9.494, 8.159, 6.194], [8.336, 3.964, 6.249], [0.968, 10.283, 11.541], [6.788, 7.422, 5.964], [2.896, 4.156, 11.035], [6.285, 1.917, 10.51], [3.875, 0.728, 11.872], [6.843, 3.628, 5.675], [3.321, 7.998, 12.185], [4.538, 8.421, 11.188], [8.454, 5.95, 18.903], [5.852, 8.026, 12.041], [2.25, 0.852, 11.668], [8.656, 5.58, 6.145], [5.702, 7.863, 17.084], [0.212, 9.227, 6.545], [10.468, 3.927, 11.387], [4.4, 2.756, 8.521], [0.406, 3.18, 12.737], [8.275, 7.118, 6.626], [8.784, 7.738, 9.627], [1.472, 9.152, 10.498], [4.267, 8.167, 5.182], [3.259, 9.254, 5.933], [3.869, 7.798, 8.301], [1.657, 8.867, 5.821], [5.261, 3.991, 5.936], [4.98, 2.031, 15.209], [8.061, 7.105, 10.904], [10.095, 0.521, 11.004], [4.216, 2.88, 5.311], [4.4, 10.0, 10.972], [5.363, 0.579, 14.545], [7.129, 7.067, 12.196], [3.612, 3.42, 9.774], [1.594, 2.156, 5.705], [10.28, 0.24, 6.058], [2.362, 7.375, 8.729], [4.704, 7.85, 9.684], [0.688, 9.674, 12.987], [8.092, 7.309, 8.246], [8.487, 1.36, 8.998], [4.95, 1.883, 11.469], [6.68, 5.499, 12.335], [3.715, 9.208, 7.503], [7.667, 4.168, 12.163], [8.606, 9.322, 9.751], [5.203, 6.975, 5.862], [9.143, 4.79, 11.894], [8.313, 3.641, 7.83], [4.111, 0.451, 13.45], [8.665, 0.343, 10.231], [0.012, 2.103, 7.855], [10.331, 7.232, 9.671], [4.516, 6.73, 7.301], [3.172, 1.799, 5.982], [5.078, 5.465, 5.236], [3.427, 1.845, 7.593], [1.133, 6.368, 12.585], [9.765, 3.219, 10.138], [3.462, 0.288, 5.425], [4.916, 3.97, 7.548], [7.261, 0.697, 11.006], [7.447, 3.399, 13.561], [9.313, 2.744, 8.724], [2.735, 6.524, 12.491], [0.502, 9.185, 8.163], [7.839, 7.596, 13.563], [4.521, 4.224, 20.808], [2.044, 2.469, 22.566], [4.853, 5.974, 22.62], [10.103, 2.467, 22.62], [2.045, 5.972, 22.566], [2.956, 0.534, 16.786], [9.64, 10.001, 17.279], [3.41, 9.471, 21.093], [7.293, 9.473, 22.564], [5.998, 7.72, 22.194], [0.747, 4.216, 22.195], [4.521, 0.722, 20.809], [1.993, 7.722, 20.607], [0.746, 7.718, 22.194], [6.92, 0.677, 14.188], [5.387, 0.771, 17.306], [0.749, 0.717, 22.195], [8.661, 9.47, 21.092], [1.991, 3.256, 15.459], [3.318, 6.146, 18.892], [9.773, 0.718, 20.808], [1.449, 4.405, 13.984], [7.244, 7.718, 20.607], [6.006, 9.466, 18.815], [2.044, 9.469, 22.566], [2.964, 2.318, 18.792], [7.295, 5.973, 22.567], [6.019, 5.867, 18.388], [9.827, 2.13, 15.072], [7.244, 4.224, 18.503], [4.34, 4.323, 16.521], [8.383, 2.508, 19.002], [1.828, 7.557, 18.457], [4.216, 2.42, 17.23], [3.41, 5.973, 21.093], [5.996, 0.72, 22.195], [4.852, 9.47, 22.619], [7.291, 2.469, 22.564], [4.474, 9.49, 17.424], [6.593, 8.057, 15.24], [10.104, 5.968, 22.617], [1.993, 4.22, 20.61], [5.196, 9.601, 15.277], [8.66, 2.467, 21.094], [8.661, 5.968, 21.092], [4.85, 2.474, 22.621], [8.492, 9.466, 18.92], [5.8, 2.786, 18.485], [3.049, 3.511, 12.515], [9.771, 4.216, 20.809], [7.921, 3.745, 16.59], [3.411, 2.473, 21.092], [7.243, 0.72, 20.608], [0.279, 1.221, 17.497], [5.996, 4.222, 22.196], [7.982, 2.189, 15.259], [7.241, 4.222, 20.61], [8.171, 8.173, 16.516], [1.993, 0.723, 20.608], [9.772, 7.719, 20.805], [7.26, 7.725, 18.482], [8.044, 0.764, 16.835], [0.673, 6.27, 17.688], [6.95, 0.882, 18.559], [0.082, 5.293, 15.039], [4.522, 7.722, 20.806], [10.103, 9.468, 22.619], [1.852, 0.577, 18.532], [0.699, 9.306, 18.404], [4.435, 6.18, 17.233], [3.204, 9.508, 18.988], [1.376, 0.882, 14.781], [7.033, 3.323, 10.91], [10.262, 7.597, 14.29], [3.08, 5.846, 13.95], [3.488, 5.67, 11.289], [10.601, 9.493, 15.645], [4.997, 4.284, 14.092], [10.526, 4.049, 17.182], [3.146, 7.831, 16.894], [5.682, 6.375, 15.114]]}, "run_times": ["melt and quench of 2 cells with the learned potential PET-MAD, 64 runs (154 atoms): 1,925 to 4,629 s each on 4 vCPUs (AMD EPYC, Intel Xeon).", "r²SCAN relaxation, 128 runs (154 atoms): 229 to 1,231 s each on 16 vCPUs (AMD EPYC, Intel Xeon).", "HSE06 single point, 4 runs (154 atoms): 626 to 1,275 s each on 16 vCPUs (AMD EPYC)."]}